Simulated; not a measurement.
{"property": "binding of a point defect to a dislocation", "host": "CdTe", "host_structure": "zinc-blende", "dislocation": "30° Shockley partial", "burgers_vector": "1/6⟨112⟩, 2.68 Å long", "line": "⟨110⟩", "glide_plane": "{111}", "core": "Cd core", "form": "glide set, unreconstructed", "defect": "P in place of Te", "series": ["Substitutes for Te, and its vacancy, at the 30° Shockley partial (Cd core) in CdTe, by defect", "P in place of Te at the dislocations of CdTe, by dislocation"], "definition": "The defect's energy in the perfect crystal less that at its best place found at the core, each over the same cell without it, so that a positive value means attraction. The defect is defined by the atoms added and removed, and may take any shape. The main value has the Fermi level at the middle of each method's own gap, and on each side the charge that HSE06 makes stable there, among those found. The cores' own bands keep their filling.", "cell": "A periodic cell of 576 atoms, 18.5 Å long along the line, has two straight dislocations of opposite sign, joined by a ribbon of intrinsic stacking fault. Each lies 22 Å from the nearest other, and the cell was strained to cancel its mean stress, except along the line. The two cores are chemically unlike, and can carry opposite charges, which shifts each one's electrostatic potential. One dislocation takes the defect.", "method": "Plane-wave PAW DFT in our DFT code, at 0 K, with no vibrations or spin–orbit coupling. Every run has a cutoff of 330 eV (the middle of its fade, and below the program's default for many elements), with our DFT code's larger frozen core for Cd and Te, and Gaussian smearing of 0.01 eV. r²SCAN relaxed the structures, at its own lattice. The values in HSE06 and a dielectric-dependent r²SCAN hybrid (13.3% exact exchange, which is 1/ε∞ in r²SCAN) are single points on those. Each supercell's energy follows our DFT code's search for lower electronic states, magnetic ones included. The reference is a perfect supercell of 576 atoms with the same length along the line. Forces are under 0.02 eV/Å, at the k-point (¼, ¼, ¼). Charged cells have Kumagai and Oba's correction, with r²SCAN's static permittivity (a mean of 10.7), and the two cells are aligned by the potential at the atoms farthest from the cores. A charge counts only where our own test finds its carriers bound to the defect, and not spread through the cell or along a core. A carrier that only a hybrid's own relaxation would trap is missed.", "search": "At the core the learned potential PET-MAD made 57 relaxations, from unlike sites and from random leaps. At each charge of the main search another learned potential relaxed 35 starts. DFT relaxed 9 structures: the lowest of those and some sites picked for their strain or bonding, and at other charges its own lowest and some with a bond opened. The perfect crystal was searched likewise, with 9 in DFT.", "known_errors": "This kind of calculation missed its small check against measurements. In Si, r²SCAN binds neutral O 44% and neutral B 90% more strongly than measured, and neutral Au 53% more weakly, though measurements average over sites. A weaker check of sites, mostly against images of nitride alloys, passed with 9 of 10: in eight cases in GaN, AlN and diamond (four from one experiment) r²SCAN puts the solute on the observed side of the core, as its size alone would, and in GaN it picks the dislocation that gathers more Al, but not the one that gathers more Mg. Binding energies in other hosts, and the charge levels, are unchecked. In 15 repeats, a cell with 1.8 times the atoms changed r²SCAN's binding by 0.025 eV (3%) on average, and by up to 0.08 eV (20%) for a charged dopant in GaAs. In 5, a longer line changed it by 0.016 eV (1%) on average. In 29 random cases, two searches from different seeds, one twice as wide and neither with exchanges of atoms, gave main values within 0.05 eV in 25. For a vacancy and an interstitial in SiC they differed by 0.6 and 0.7 eV (19 and 66%). In 6 cases the energy at some charge differed by over 0.1 eV, so the other charges and the levels are less sure. On 67 bindings in 14 semiconductors, r²SCAN in VASP differed by 0.024 eV (2%) on average, and at most by 0.18 eV (43%), for Cu in InP. That leaves out five in which VASP ended in another spin state, and those in which it gave no value. In 58 tests of r²SCAN, PBEsol and RPBE on small cells, these settings gave forces within 0.5% of those at 600 eV with the default cores.", "doubts": ["A charged defect's binding here includes the electrostatic potential of a charged line, which depends on the distance to the other core, and in a real crystal on its screening."], "charge": {"at_the_core": -1, "in_the_perfect_crystal": -1}, "binding_energy_eV": {"r²SCAN": 0.46, "HSE06": 0.48, "dielectric-dependent r²SCAN hybrid": 0.49}, "agreement": "All find attraction. They span 0.03 eV, or 6% of their mean size.", "by_charge": {"+3": {"r²SCAN at the core": "not calculated", "r²SCAN in the perfect crystal": "leaves holes in a band"}, "+1": {"r²SCAN at the core": "leaves holes in a band", "r²SCAN in the perfect crystal": "3 Cd + 1 Te at 2.52–2.59 Å, 0.0 μB, and metastable, as freeing carriers to a band gains 0.39 eV"}, "0": {"r²SCAN at the core": "leaves holes in a band", "r²SCAN in the perfect crystal": "leaves holes in a band"}, "−1": {"r²SCAN at the core": "4 Cd at 2.45–2.51 Å, 0.0 μB", "r²SCAN in the perfect crystal": "4 Cd at 2.50–2.51 Å, 0.0 μB", "binding_eV": {"r²SCAN": 0.46, "HSE06": 0.48}}}, "charge_levels": {"about": "Transitions between the charges that count, in eV above the perfect crystal's valence edge, so with no shallow, hydrogen-like ones. HSE06 has only the charges that r²SCAN makes stable, or nearly so, in or near its gap, at the core or in the crystal. The core's are given only within the window in which the clean core stays neutral, as judged by the clean array's bands and by opening or forming a bond to trap two carriers, with like trials of one.", "r²SCAN": {"crystal's_gap": 1.17, "in_the_perfect_crystal": "none found", "window": [0.36, 1.12], "at_the_core": "none found", "binding_eV_with_the_Fermi_level_at_the_window's_ends": [0.46, 0.46]}, "HSE06": {"crystal's_gap": 1.52, "in_the_perfect_crystal": {"+1/−1": 0.13}, "window": [0.38, 1.46], "at_the_core": "none found", "binding_eV_with_the_Fermi_level_at_the_window's_ends": [0.48, 0.48]}}, "by_place": {"about": "r²SCAN's binding at each unlike place that it relaxed, with the charge −1 there and in the perfect crystal.", "columns": ["x from the core's middle (Å)", "y", "the clean site's volume (% over the crystal's)", "nearest atoms", "binding (eV)"], "rows": [[0.0, 2.9, -1.3, "4 Cd at 2.45–2.51 Å", 0.46], [-2.3, -1.1, 2.2, "4 Cd at 2.46–2.54 Å", 0.44], [2.4, -1.1, 3.3, "4 Cd at 2.46–2.54 Å", 0.43], [-10.7, 10.2, 0.0, "4 Cd at 2.50–2.51 Å", -0.01, "between the dislocations"]]}, "structures_in_r²SCAN": {"about": "Of the main states. Atoms are given in Å from the guest, with z along the line, and at the core y normal to {111}. The crystal's nearest neighbours are 2.84 Å apart. A Löwdin charge depends on its basis, and suits only a comparison of the two places.", "clean_core": {"period_ang": 4.64, "in_9.27_ang_of_line": {"rings_of_3_4_5_or_7_atoms": {}, "atoms_without_their_four_usual_neighbours": {"Cd bonded to 3 Te": 2}}, "shortest_and_longest_bonds_ang": {"Cd–Te": [2.75, 2.91]}, "least_and_greatest_bond_angle_deg": [93, 125]}, "at_the_core": {"ang_from_the_core's_middle": 2.9, "side": "the extra half-plane's (compressed)", "clean_site's_Voronoi_volume_percent_over_the_crystal's": -1.3, "clean_site's_neighbours": {"Cd": 4}, "electron's_potential_energy_at_the_clean_site_over_the_far_atoms'_eV": -0.37, "nearest_atoms": "4 Cd at 2.45–2.51 Å", "ang_off_its_site": 0.04, "host_atoms_that_moved_over_0.3_bonds": 0, "Lowdin_charge_e": -1.42, "moment_added_to_the_cell_muB": 0.0, "charge_correction_eV": 0.05, "atoms": ["P 0.00 0.00 0.00", "Cd -0.04 -2.45 -0.04", "Cd -1.26 0.81 -2.00", "Cd 2.37 0.78 -0.23", "Cd -1.23 0.79 2.04", "Te 3.88 -0.19 2.00", "Te -3.93 -0.19 -2.03", "Te 2.66 3.61 -0.19", "Te -1.35 3.62 2.32", "Te -1.36 3.63 -2.30", "Te -0.04 0.01 -4.55", "Te -0.05 0.01 4.59", "Te 2.24 -3.98 -0.69", "Te -2.31 -3.97 0.59", "Te 3.87 -0.18 -2.54", "Te -3.88 -0.16 2.58", "Cd 3.68 -2.99 1.60", "Cd -3.75 -2.98 -1.70"]}, "in_the_perfect_crystal": {"nearest_atoms": "4 Cd at 2.50–2.51 Å", "ang_off_its_site": 0.0, "host_atoms_that_moved_over_0.3_bonds": 0, "Lowdin_charge_e": -1.4, "moment_added_to_the_cell_muB": 0.0, "charge_correction_eV": 0.05, "atoms": ["P 0.00 0.00 0.00", "Cd 0.00 -2.50 0.00", "Cd 2.36 0.83 0.00", "Cd -1.18 0.83 -2.05", "Cd -1.18 0.83 2.05", "Te 2.66 3.71 0.00", "Te 1.31 -3.75 2.27", "Te -3.95 0.01 2.30", "Te -1.33 3.71 -2.31", "Te -1.33 3.72 2.31", "Te 3.97 0.01 -2.27", "Te -3.95 0.01 -2.31", "Te 3.97 0.01 2.27", "Te 1.31 -3.75 -2.27", "Te -2.62 -3.75 0.00", "Te -0.03 0.02 4.58", "Te -0.03 0.01 -4.58"]}}, "run_times": ["r²SCAN relaxation of the host alone in the dipole's cell, with a search for lower electronic states, in our DFT code (576 atoms): 81 s on one H200.", "a search of a defect's sites and shapes, with the learned potential PET-MAD, 2 runs (576 atoms): 209 to 233 s each on 16 vCPUs (AMD EPYC 9755).", "r²SCAN relaxation of the defect in the dipole's cell, with a search for lower electronic states, in our DFT code, 9 runs (576 atoms): 71 to 519 s each on one H100.", "relaxations with a learned potential, and not DFT, 7 runs (576 atoms): 4 to 8 s each on one shared H100.", "HSE06 single point of the defect in the dipole's cell, with a search for lower electronic states, in our DFT code (576 atoms): 166 s on one H100.", "HSE06 single point of the host alone in the dipole's cell, with a search for lower electronic states, in our DFT code (576 atoms): 143 s on one H200.", "r²SCAN relaxation of carriers that the clean core traps, in the dipole's cell, with a search for lower electronic states, in our DFT code, 2 runs (576 atoms): 77 to 381 s each on one H200.", "r²SCAN relaxation of carriers that the clean core traps, in the dipole's cell, with a search for lower electronic states, in our DFT code, 4 runs (576 atoms): 81 to 231 s each on one H100.", "dielectric-dependent r²SCAN hybrid single point of the defect in the dipole's cell, with a search for lower electronic states, in our DFT code (576 atoms): 249 s on one H100.", "dielectric-dependent r²SCAN hybrid single point of the host alone in the dipole's cell, with a search for lower electronic states, in our DFT code (576 atoms): 204 s on one H200.", "r²SCAN relaxation of the host alone in the perfect supercell, with a search for lower electronic states, in our DFT code (576 atoms): 61 s on one H100.", "r²SCAN relaxation of the defect in the perfect supercell, with a search for lower electronic states, in our DFT code, 9 runs (576 atoms): 70 to 136 s each on one H100.", "HSE06 single point of the defect in the perfect supercell, with a search for lower electronic states, in our DFT code, 2 runs (576 atoms): 164 to 175 s each on one H100.", "HSE06 single point of the host alone in the perfect supercell, with a search for lower electronic states, in our DFT code (576 atoms): 135 s on one H200.", "dielectric-dependent r²SCAN hybrid single point of the defect in the perfect supercell, with a search for lower electronic states, in our DFT code (576 atoms): 238 s on one H100.", "dielectric-dependent r²SCAN hybrid single point of the host alone in the perfect supercell, with a search for lower electronic states, in our DFT code (576 atoms): 201 s on one H200."]}